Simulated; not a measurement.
{"formula": "Si3N4", "space_group": "P6_3/m", "property": "point defect", "of": {"defect": "O on N's site", "site": ["N", "2c", "1/3", "2/3", 0.25]}, "method": {"name": "r²SCAN supercell at one k-point, searched from several starting structures in PBEsol, corrected for its size, and set against HSE06's band edges, with the energies of the states that are stable or nearly so from a larger supercell of 168 atoms", "program": "VASP 6.6.1, with our DFT code for the band edges and the permittivity, and pydefect 0.10.1 for the correction", "known_error": "Twenty donors' levels were 0.15 eV from measured ones on average, but the seven deeper than 0.1 eV were 0.4 off and the worst 1.4; formation energies were 0.5 eV off for Schottky and Frenkel pairs, nearly all in halides, and a like calculation of neutral oxygen vacancies was 0.8 eV off; those tests had no larger supercell."}, "notes": ["Only the nearest neighbours are listed, so longer bonds may be left out. An element's sites are numbered in the order in which the structure lists them. HSE06 often makes so wide a gap too narrow, by a few tenths of an eV or, in the widest, by over 2 eV, so levels may lie further from one edge or both than is given, and one just inside the true gap may be missed. The edges' error also passes into the formation energies of charged states, and of those with a shallow or localised carrier.", "The remaining notes are on the crystal's structure and ground state.", "The gap in r²SCAN is typically 20 to 30% too narrow, by our tests."], "structure": {"cell": {"a": 7.606, "c": 2.906}, "sites": [["Si", "6h", 0.1755, 0.4061, 0.25], ["N", "2c", "1/3", "2/3", 0.25], ["N", "6h", 0.3303, 0.2991, 0.25]], "relaxed_in": "r²SCAN", "starting_structure": "a measured one from the Crystallography Open Database"}, "values": {"host_band_gap_eV": 5.77, "stable_charges": [1, -1], "transition_levels": [{"charges": "+1/-1", "above_valence_band_eV": 3.99, "below_conduction_band_eV": 1.78}], "formation_energy_with_fermi_level_at_valence_band_top_eV": {"+1": -1.51, "0": 2.61, "-1": 6.47}, "formation_energy_with_fermi_level_in_mid_gap_eV": 1.37, "growth_for_these_energies": {"favours_the_defect": "most", "chemical_potentials_from_elements_at_0_K_eV": {"O": -4.66, "N": -2.25}, "in_equilibrium_with": ["elemental Si", "solid Si₂ON₂ from the Materials Project"]}, "capture_of_a_carrier": {"charge_before": -1, "captures": "hole", "zero_phonon_line_eV": 3.87, "relaxation_energy_eV": 1.07, "mean_phonon_energy_meV": 75, "huang_rhys_factor": 14.2, "classical_barrier_to_nonradiative_capture_eV": 1.84, "emission_peak_if_radiative_eV": 2.8, "emission_width_at_300_K_eV": 0.7}}, "ground_state": {"method": "r²SCAN", "program": "our DFT code", "energy_above_hull_meV_per_atom": 0, "magnetic_order": "none"}, "notes_on_the_results": {"notes": ["Charges from +1 to −1 were calculated, in a supercell of 84 atoms whose images lie 9.6 Å apart. There, at one mean-value k-point, away from Γ, VASP relaxed 28 defect structures with PBEsol, and then, with r²SCAN, the best at each charge that the defect held. A relaxation stops, often at its first step in the second functional, once it is predicted to gain under 4 meV more in the first or 8 meV in the second, and that gain is counted. One that runs out of steps may have up to 50 meV left. The size correction (after Kumagai and Oba) uses a static permittivity of 7.7. Each of two sites of N had its own search through the charges. The numbers here are for the site N1, on which the defect costs least in r²SCAN, to within 0.05 eV, at a charge of −1.", "Aligned by the mean electrostatic potential, HSE06's valence-band top lies 0.68 eV below r²SCAN's, and its conduction-band bottom 0.11 eV above r²SCAN's, whose gap is 4.98 eV with the supercell's settings. Unless it is said below, a deep level stays put while those edges move, so its depth changes by that edge's shift.", "With r²SCAN, VASP also relaxed the states that are stable or nearly so in a larger supercell, of 168 atoms whose images lie 13.2 Å apart, and corrected them likewise. That changed their energies by +0.01 eV at +1, +0.01 eV at 0 and +0.03 eV at −1. The results include those changes, while the structures, the relaxation that follows a capture and any other state's energy are the first cell's. Counting from the valence-band top, the first cell alone gave (+1/−1) at 3.98 eV.", "The level (+1/−1) takes more than one electron at once (negative U), and there the charge 0 lies 0.12 eV higher.", "At a charge of +1, it has 3 Si at 1.80 Å, where N had 3 Si at 1.73 Å. At a charge of −1, it has 2 Si at 1.64 Å, where N had 3 Si at 1.73 Å, and one Si atom has moved 1.5 Å away from the defect's site.", "At a charge of −1 the defect can capture a hole from the valence-band top, which frees 3.87 eV. The atoms then move, by 1.9 amu^½ Å in mass-weighted distance, and give 1.07 eV to phonons, so the emission peaks at 2.80 eV. Of that relaxation, 0.19 eV is the correction for the cell's size, mostly for the ions' polarisation beyond it. The motion and its forces are only those within the cell. By the forces that set off that motion, the phonons' mean energy is 75 meV, and so the Huang–Rhys factor is 14. That makes the band 0.67 eV wide at half its height in the cold, and 0.70 eV at 300 K. The two states' parabolas cross 1.8 eV up, which is the classical barrier to capture without light. Any error in HSE06's gap passes into these energies. This capture is at the level (0/−1), 3.87 eV above the valence-band top and 1.90 eV below the conduction-band bottom. That isn't among the levels above, since the state at a charge of 0 misses being stable by 0.12 eV where it comes nearest. In that state, with one unpaired electron and 53% of the atoms' spin on one Si, it has 2 Si at 1.64 Å, where N had 3 Si at 1.73 Å, and one Si atom has moved 1.2 Å away from the defect's site. Stiff modes rule the phonons' mean energy, so the Huang–Rhys factor is a lower bound. The hole is taken from its band's edge, though by this method it first traps itself in this crystal, by 0.16 eV, which would lower the zero-phonon line by as much. In our tests in GaN, this method's emission peaks were 0.15 to 0.9 eV too low.", "The levels on the other site are only for information, and are from r²SCAN's energies in the first supercell, counted from HSE06's valence-band top. On N2 it costs 0.42 eV more in mid-gap, and has (+1/−1) at 4.14 eV; (−1/−3) at 4.72 eV.", "N₂ and O₂ are taken as no richer than at 1000 K and 1 bar, and all else is at 0 K. With the Fermi level less than 1.51 eV above the valence-band top its energy is below zero, so it would form until it had pushed the Fermi level back."]}, "run_times": {"this_property": ["Our DFT code, r²SCAN single point (14 atoms, 72 k-points): 5 s on 4 vCPUs (AMD EPYC).", "Our DFT code, HSE06 single point with band energies (14 atoms, 63 k-points, bands at 6 k-points): 34 s on 16 vCPUs (AMD EPYC).", "Our DFT code, r²SCAN single point with band energies (14 atoms, 160 k-points, bands at 4 k-points): 6 s on 4 vCPUs (AMD EPYC).", "Our DFT code, r²SCAN DFPT Γ-point phonons, permittivity and Born charges with their ground state (14 atoms, 72 k-points, 72-point k-mesh for the density and further k-points of its own for the field's response): 18 s on 16 vCPUs (AMD EPYC).", "pydefect, finite-size charge corrections, 31 runs: 2 to 3 s each on 4 vCPUs (Intel Xeon), summing to 67 s.", "Its runs, timed or not, include those on the perfect crystal, and any on an element, but not those behind its hull of competing phases."]}}